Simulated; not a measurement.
{"formula": "AgV4Se8", "space_group": "F-43m", "property": "band gap", "method": {"name": "HSE06, without phonons or spin–orbit coupling", "program": "dft", "known_error": "In our tests HSE06 left no gap in two magnets that are measured to have one of about 1 eV or more."}, "notes": ["The calculation keeps the crystal's symmetry, so it could miss a gap that needs orbitals or charges to order, or atoms to pair.", "The remaining notes are on the crystal's structure and ground state.", "Without a U, r²SCAN can turn an insulating sulfide or selenide with moments into a metal, as r²SCAN did GaV₄S₈ in our tests, though most such metals had no gap in HSE06 either.", "r²SCAN can give a metal moments that are too large, or that the real one lacks, and can choose the wrong order."], "values": {"band_gap_eV": 0.0}, "structure": {"cell": {"a": 10.349}, "sites": [["Ag", "4a", 0, 0, 0], ["V", "16e", 0.3898, 0.3898, 0.3898], ["Se", "16e", 0.1404, 0.1404, 0.1404], ["Se", "16e", 0.6269, 0.6269, 0.6269]], "relaxed_in": "r²SCAN", "starting_structure": "a calculated one from the Alexandria database"}, "ground_state": {"method": "r²SCAN", "program": "dft", "energy_above_hull_meV_per_atom": 19, "band_gap_eV": 0.0, "magnetic_order": "ferromagnetic"}, "notes_on_the_results": {"notes": ["It isn't counted as a half-metal in HSE06: the majority spin has a gap of 1.03 eV, but the Fermi level lies at or beyond its lower edge.", "The remaining notes are on the crystal's structure and ground state.", "Another structure of this formula, one from Alexandria in space group C2/m, lies 13 meV per atom below the crystal."]}, "run_times": {"this_property": ["HSE06 single point with band energies (13 atoms, 4×4×4 k-mesh, bands at 3 k-points, spin-polarised): 2.5 min on 16 vCPUs (Intel Xeon).", "HSE06 single point with band energies (13 atoms, 4×4×4 k-mesh, bands at 3 k-points, spin-polarised): 5.8 min on 32 vCPUs (Intel Xeon).", "PBEsol+U single point (13 atoms, 2×2×2 k-mesh, spin-polarised): 13 s on 4 vCPUs (Intel Xeon).", "PBEsol+U search for the lowest filling of the orbitals (13 atoms, 2×2×2 k-mesh, spin-polarised, light settings): 9.2 min on 4 vCPUs (Intel Xeon).", "PBEsol+U single point, 5 runs (13 atoms, 2×2×2 k-mesh, spin-polarised): 22 to 35 s each on 4 vCPUs (Intel Xeon), summing to 2.5 min.", "Together these used 4.5 vCPU-hours."]}}